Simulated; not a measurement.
{"formula": "BaSrNiZn", "space_group": "R3m", "property": "electric field gradients and quadrupole couplings", "method": {"name": "r²SCAN+rVV10", "program": "our DFT code", "known_error": "In our tests on 74 crystals, 83 quadrupole couplings of various elements lay typically 10% from the measured ones, and within 25% four times in five, though small ones can be far off."}, "notes": ["The gradients are for atoms at rest. Vzz is the tensor's principal value of largest size. A coupling is the size of eQVzz/h, for the isotope's tabulated quadrupole moment Q (Stone, IAEA, INDC(NDS)-0833, 2021).", "The gradient at Ni is less sure than the known error says. In our repeats of gradients over 0.3 × 10²¹ V/m² that passed our other checks, our DFT code's and VASP's sizes differed by over a quarter at 17 of 48 sites of Ni and 12 of 44 of Ir, against 4% of all others."], "caution": "Some of these results are doubtful; see the notes after them.", "values": {"sites": {"Ba": {"Vzz_1e21_V_per_m2": -7.44, "asymmetry": 0.0, "isotope": "137Ba", "quadrupole_coupling_size_MHz": 42.4, "highest_NQR_line_MHz": 21.2}, "Sr": {"Vzz_1e21_V_per_m2": -0.8, "asymmetry": 0.0, "isotope": "87Sr", "quadrupole_coupling_size_MHz": 5.9, "highest_NQR_line_MHz": 0.983}, "Ni": {"Vzz_1e21_V_per_m2": 3.23, "asymmetry": 0.0, "isotope": "61Ni", "quadrupole_coupling_size_MHz": 12.6, "highest_NQR_line_MHz": 6.32}, "Zn": {"Vzz_1e21_V_per_m2": 6.64, "asymmetry": 0.0, "Vzz_axis": "along c", "isotope": "67Zn", "quadrupole_coupling_size_MHz": 19.6, "highest_NQR_line_MHz": 5.88}}}, "structure": {"cell": {"a": 4.295, "c": 24.539}, "sites": [["Ba", "3a", 0, 0, 0], ["Sr", "3a", 0, 0, 0.17], ["Ni", "3a", 0, 0, 0.4205], ["Zn", "3a", 0, 0, 0.7554]], "relaxed_in": "r²SCAN+rVV10", "starting_structure": "a calculated one from the Alexandria database"}, "ground_state": {"method": "r²SCAN+rVV10", "program": "our DFT code", "energy_above_hull_meV_per_atom": 35, "magnetic_order": "none"}, "notes_on_the_results": {"notes": ["At Ba, Sr and Ni, a coarser mesh of k-points may change the gradient by up to a quarter, or by 0.04 × 10²¹ V/m² where it is small."]}, "run_times": {"this_property": ["Our DFT code, r²SCAN+rVV10 single point with electric field gradients, 2 runs (4 atoms): 16 s (3,200 k-points) and 30 s (8,788 k-points) on 16 vCPUs (AMD EPYC)."]}}